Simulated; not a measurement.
{"formula": "CuInS2", "space_group": "I-42d", "property": "point defect", "of": {"defect": "S on In's site"}, "method": {"name": "HSE06 supercell at one k-point, with the atoms held where r²SCAN left them after a search in PBEsol, and corrected for its size, with a higher spin's energy counted from its closed shell's by a second code", "program": "VASP 6.6.1, with our DFT code for the band gap and the permittivities, our DFT code for the step to the valence-band top, our DFT code for the energy of a higher spin against its closed shell, and pydefect 0.10.1 for the correction", "known_error": "This sort of defect wasn't checked systematically, but donors' levels deeper than 0.1 eV were 0.3 eV from measured ones on average, and anion vacancies' 0.5 eV. Any check of this hybrid's levels against measurement, here or in the notes, used r²SCAN's step from the supercell's highest filled level to the valence-band top. None was repeated with the hybrid's own step, which is used here. That step is calculated in our DFT code, and is taken to be the same in VASP. None of those checks against measurement had a state whose energy was counted from its closed shell's by a second code, as one is here."}, "notes": ["Charges from +3 to −3 were calculated, in a supercell of 48 atoms whose images lie 10.4 Å apart. There, at one mean-value k-point, away from Γ, VASP relaxed 21 defect structures with PBEsol, and then, with r²SCAN, the best at each charge that the defect held. A relaxation stops, often at its first step in the second functional, once it is predicted to gain under 4 meV more in the first or 8 meV in the second, and that gain is counted. One that runs out of steps may have up to 50 meV left. The size correction (after Kumagai and Oba) uses a static permittivity of 11.0 to 11.5 by axis, from our DFT code's perturbation theory with r²SCAN. That functional gives this crystal a direct gap of only 0.36 eV, so the permittivity is a rough one, from a coarse k-mesh that avoids the points of high symmetry.", "The remaining notes are on the crystal's structure and ground state.", "r²SCAN puts Cu's and Ag's filled d levels too high, so such a compound's gap is typically 0.6 to 1.1 eV too narrow, and can close."], "caution": "Some of these results are doubtful; see the notes after them.", "structure": {"cell": {"a": 5.522, "c": 11.131}, "sites": [["Cu", "4a", 0, 0, 0], ["In", "4b", 0, 0, 0.5], ["S", "8d", 0.2217, 0.25, 0.125]], "relaxed_in": "r²SCAN", "starting_structure": "a measured one from the Crystallography Open Database"}, "values": {"host_band_gap_eV": 1.19, "stable_charges": [1, 0, -1], "transition_levels": [{"charges": "+1/0", "above_valence_band_eV": 0.26, "below_conduction_band_eV": 0.93}, {"charges": "0/-1", "above_valence_band_eV": 0.5, "below_conduction_band_eV": 0.69}]}, "ground_state": {"method": "r²SCAN", "program": "our DFT code", "energy_above_hull_meV_per_atom": 0, "magnetic_order": "none"}, "notes_on_the_results": {"notes": ["VASP then ran HSE06 on four of the defect's structures and on the perfect cell, with the atoms held. Those are the states that were stable in r²SCAN or might become so, and the hybrid hasn't tested any other charge. The valence-band top is the perfect cell's highest level, moved by HSE06's own step from its k-point to the true top, and the gap of 1.2 eV is HSE06's by our DFT code. The step from the perfect cell's highest filled level to the valence-band top is 0.31 eV, by two HSE06 runs in our DFT code on r²SCAN's structures: the perfect supercell at its one k-point, and the crystal's own cell on a k-mesh. Having only one k-point shifts that level, usually downwards through the exact exchange, and counting the step from it cancels that error.", "As the Fermi level rises through the gap, the defect's charge goes from +1 to 0, then −1. (+1/0) lies 0.26 eV above the valence-band top and 0.93 eV below the conduction-band bottom. (0/−1) lies 0.50 eV above the valence-band top and 0.69 eV below the conduction-band bottom.", "Counting from the valence-band top, the study from r²SCAN's energies, in the same gap, has (+1/0) at 0.43 eV; (0/−1) at 0.83 eV.", "At a charge of +1, with two unpaired electrons and 63% of the atoms' spin on three S and two Cu, it has 2 S at 2.12 to 2.15 Å, where In had 4 S at 2.49 Å (of which 2 S are now 2.89 to 3.04 Å away), and lies 0.5 Å off the site. At a charge of 0, with one unpaired electron and 62% of the atoms' spin on one S and two Cu, it has 3 S at 2.23 to 2.55 Å, where In had 4 S at 2.49 Å (of which 1 S is now 3.17 Å away), and lies 0.7 Å off the site. At a charge of −1, it has 3 S at 2.29 to 2.61 Å, where In had 4 S at 2.49 Å (of which 1 S is now 3.30 Å away), and lies 0.9 Å off the site.", "Where a closed shell's last filled and first empty orbitals lay close in energy and were at least partly localised, our DFT code relaxed it in r²SCAN both without spin and as a triplet. For the charge of +1, where they lay 0.26 eV apart, the triplet was then relaxed in VASP too, and there it lies 0.01 eV higher than the closed shell. So the spin at +1 is unsure in r²SCAN. Our DFT code then ran HSE06 on both spins, each held at its own structure in r²SCAN. The higher spin's energy is VASP's for the closed shell plus our DFT code's difference, and its atoms' spins are our DFT code's, by Hirshfeld's partition. In HSE06 the triplet at +1 is 0.18 eV lower than the closed shell, and takes its place. At the closed shell's structure instead, the triplet lies 0.14 eV lower than the closed shell. No state with opposed spins and no net moment was sought.", "Not every starting structure settled in the search for a distortion that traps an electron at a charge of +1, so a lower state at a charge of 0 may have been missed.", "Each charge's spin was chosen in PBEsol, unless a triplet was run as above, and at a k-point that splits degenerate levels, so a higher one may be the true one. Only the nearest neighbours are listed, so longer bonds may be left out."]}, "run_times": {"this_property": ["Our DFT code, r²SCAN single point (8 atoms, 75 k-points): 6 s on 4 vCPUs (AMD EPYC).", "Our DFT code, HSE06 single point (8 atoms, 5×5×5 k-mesh): 32 s on 16 vCPUs (AMD EPYC).", "Our DFT code, r²SCAN single point with band energies (8 atoms, 147 k-points, bands at 4 k-points): 9 s on 4 vCPUs (AMD EPYC).", "Our DFT code, r²SCAN DFPT permittivity and Born charges with their ground state (8 atoms, 75 k-points): 8.7 min on 4 vCPUs (AMD EPYC).", "Our DFT code, r²SCAN DFPT Γ-point phonons with their ground state (8 atoms, 75 k-points): 4.8 min on 16 vCPUs (AMD EPYC).", "pydefect, finite-size charge corrections, 29 runs: 1 to 4 s each on 4 vCPUs, summing to 67 s.", "Our DFT code, r²SCAN relaxation of a supercell's atoms, to compare its spins, 2 runs (48 atoms, 1 k-point): 24 s (2 steps) and 77 s (spin-polarised, 3 steps) on 4 vCPUs (Intel Xeon).", "Our DFT code, HSE06 single point of a supercell, to compare its spins, 3 runs (48 atoms, 1 k-point): from 2.6 min to 4.7 min (spin-polarised) on 4 vCPUs (Intel Xeon), summing to 12 min.", "Our DFT code, HSE06 single point of the perfect supercell for the step to the valence-band top (48 atoms, 1 k-point): 29 s on 16 vCPUs (Intel Xeon).", "Our DFT code, HSE06 single point with band edges for the step to the valence-band top (8 atoms, 125 k-points): 26 s on 16 vCPUs (Intel Xeon).", "Its runs, timed or not, include those on the perfect crystal, and the semilocal search for the defect's structures."]}}